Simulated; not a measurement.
{"formula": "RbGd2CuS4", "space_group": "Cmcm", "property": "Bader charges", "method": {"name": "r²SCAN, with Bader's analysis of the density", "program": "our DFT code", "known_error": "In our tests on over 100 crystals, our DFT code's and VASP's mean charges of an element differed by 0.01 e in the median, and by about 0.3 e at most, in perchlorates, where our DFT code's match a calculation with all the electrons."}, "notes": ["Sites are numbered by element in the order of the structure's list, and are given only where an element's atoms differ by 0.05 e or more.", "A Bader charge is not an oxidation state: in a salt it's usually smaller, and in an alloy it also counts how the atoms share the space.", "Our own script averages the atoms' charges, and gives any maximum of the density on a bond between two like atoms of a non-metal or metalloid to those atoms.", "The remaining notes are on the crystal's structure and ground state.", "The gap in r²SCAN is typically 20 to 30% too narrow, by our tests.", "r²SCAN can choose the wrong magnetic order, or give one to a crystal that really has none."], "structure": {"cell": {"a": 4.009, "b": 13.836, "c": 13.821}, "sites": [["Rb", "4c", 0, 0.1062, 0.25], ["Gd", "8f", 0, 0.3656, 0.0613], ["Cu", "4c", 0, 0.8339, 0.25], ["S", "4a", 0, 0, 0], ["S", "4c", 0, 0.423, 0.25], ["S", "8f", 0, 0.2601, 0.6103]], "relaxed_in": "r²SCAN", "starting_structure": "a measured one from the Crystallography Open Database"}, "values": {"mean_charges_e": {"Rb": 0.81, "Gd": 1.92, "Cu": 0.46, "S": -1.28}, "charges_of_unlike_sites_e": {"S1": -1.38, "S2": -1.19, "S3": -1.27}, "mean_basin_volumes_Å3": {"Rb": 25.6, "Gd": 16.8, "Cu": 13.6, "S": 29.7}}, "ground_state": {"method": "r²SCAN", "program": "our DFT code", "energy_above_hull_meV_per_atom": 0, "magnetic_order": "antiferromagnetic"}, "run_times": {"this_property": ["Our DFT code, r²SCAN single point with Bader charges (16 atoms, 96 k-points, spin-polarised): 92 s on 16 vCPUs (AMD EPYC)."]}}